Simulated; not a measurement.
{"formula": "VRuRhAl", "space_group": "F-43m", "property": "Mössbauer parameters", "of": {"nucleus": "99Ru"}, "method": {"name": "r²SCAN", "program": "dft", "known_error": "In our tests its isomer shifts missed 11 measured ones by 0.06 mm/s on average, of a range of 1.9."}, "notes": ["The parameters are for atoms at rest. Velocities are for the γ ray of 89.4 keV.", "The hyperfine field rests on the calculated magnetic order, leaves out its orbital and dipolar parts, which can be as large, and isn't given as a value. In our tests on two oxides, with parallel spins, it was 0.9 and 2.9 times the measured one.", "The isomer shift is against Ru metal, from the density at the nucleus by a straight line that is fitted to the measured shifts of 11 sites. Four of those are complex ions, which we calculated in salts of our own choice.", "The remaining notes are on the crystal's structure and ground state.", "r²SCAN can give a metal moments that are too large, or that the real one lacks, and can choose the wrong order."], "structure": {"cell": {"a": 5.982}, "sites": [["V", "4a", 0, 0, 0], ["Ru", "4c", 0.25, 0.25, 0.25], ["Rh", "4d", 0.75, 0.75, 0.75], ["Al", "4b", 0.5, 0.5, 0.5]], "relaxed_in": "r²SCAN", "starting_structure": "a calculated one from the Alexandria database"}, "values": {"sites": {"Ru": {"isomer_shift_mm_per_s": -0.24, "quadrupole_coupling_mm_per_s": 0, "contact_hyperfine_field_T": null}}}, "ground_state": {"method": "r²SCAN", "program": "dft", "energy_above_hull_meV_per_atom": 58, "magnetic_order": "ferromagnetic"}, "notes_on_the_results": {"notes": ["At Ru the calculation gives a contact hyperfine field of +0.9 T, counted as positive along the crystal's net spin moment.", "By Löwdin's projections, Ru's d orbitals hold 7.51 electrons. These counts move charge from anions to cations, so they compare only between sites with like neighbours, and to about 0.03 electron."]}, "run_times": {"this_property": ["r²SCAN single point with electric field gradients (4 atoms, 27×27×27 k-mesh, spin-polarised): 39 s on 16 vCPUs (AMD EPYC).", "r²SCAN single point with electric field gradients (4 atoms, 19×19×19 k-mesh, spin-polarised): 61 s on 4 vCPUs (AMD EPYC).", "r²SCAN single point (4 atoms, 16×16×16 k-mesh, spin-polarised): 45 s on 4 vCPUs (Intel Xeon).", "Together these used 17 vCPU-minutes."]}}